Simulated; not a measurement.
{"formula": "Y2V2Fe15", "space_group": "R-3m", "property": "magnetocrystalline anisotropy and orbital moments", "method": {"name": "r²SCAN with spin–orbit coupling, in the projected form, by second variation, summed by tetrahedra, without the spins' canting", "program": "dft", "known_error": "On 20 ferromagnetic metals in our tests, given their measured structures and orders, it had the measured easy direction for 16 and the anisotropy constant within a factor of two for 10, but another order can reverse its sign. r²SCAN has no unique form for spins that can tilt. On 60 random magnets with small cells, in the DFT code but with smearing, older PAW data and coarser k-meshes, the spin–orbit part in its multicollinear form, which we trust less, differed from the projected form's by a median of 21%, and had the other sign for 6."}, "notes": ["In the calculated order, spins are parallel out to 2.56 Å, and opposed in all of the Fe1–V pairs at 2.61 Å and in all of the Fe3–V pairs at 2.63 Å. An element's sites are numbered as they come in the structure. The real crystal's pattern can be another.", "The anisotropy field is 2K/M, the magnetic hardness is √(K/μ₀M²), and the bound on the energy product is for a coercivity as large as that field.", "The anisotropy is for 0 K, and includes the dipolar energy. We haven't tested the orbital moments against measurements.", "The remaining notes are on the crystal's structure and ground state.", "r²SCAN puts the magnetic metals Cr, Fe and Co too low in energy beside many of their compounds, so one that has been made can seem unstable, most of all where that element is among its competing phases.", "r²SCAN can give a metal moments that are too large, or that the real one lacks, and can choose the wrong order."], "structure": {"cell": {"a": 8.526, "c": 12.627}, "sites": [["Y", "6c", 0, 0, 0.3471], ["V", "6c", 0, 0, 0.0987], ["Fe", "9d", 0.5, 0, 0.5], ["Fe", "18f", 0.2986, 0, 0], ["Fe", "18h", 0.166, 0.834, 0.1751]], "relaxed_in": "r²SCAN", "starting_structure": "a calculated one from the Alexandria database"}, "values": {"anisotropy_constant_MJ_per_m3": 0.31, "anisotropy_energy_meV_per_magnetic_atom": 0.03, "easy_axis": "c", "direction_is_clear_of_the_k_point_error": true, "anisotropy_field_T": 0.54, "magnetic_hardness_parameter": 0.43, "bound_on_the_energy_product_kJ_per_m3": 384, "spin_magnetisation_T": 1.43, "orbital_moments_μB": {"spins along c": {"Y": -0.008, "V": -0.03, "Fe1": 0.041, "Fe2": 0.047, "Fe3": 0.045}, "spins along a": {"Y": -0.006, "V": -0.029, "Fe1": 0.039, "Fe2": 0.048, "Fe3": 0.045}}}, "ground_state": {"method": "r²SCAN", "program": "dft", "energy_above_hull_meV_per_atom": 55, "magnetic_order": "ferrimagnetic"}, "notes_on_the_results": {"notes": ["Spin–orbit coupling is added to the collinear state by second variation. In r²SCAN the spin moments within atomic spheres are Y −0.36, V −1.86, Fe1 2.53, Fe2 2.85, Fe3 2.72 μB. The magnetic atoms are taken to be those of V, Fe1, Fe2 and Fe3.", "The easy axis is c. Spins at right angles to it, along a, cost 0.0298 meV per magnetic atom more, so K = 0.306 MJ/m³, to within about 0.014 from the k-points and how they are summed.", "In meV per magnetic atom, the energy along a less that along c is made of −0.009 from spin–orbit coupling in second variation with smearing, −0.003 from removing the smearing and +0.041 from the dipolar fields between the atoms (without a sample's shape). Half the change in each element's spin–orbit energy is Y +0.001, V +0.001, Fe −0.011. That splits what two elements cause together equally between them, and would add up to the first part if second order were exact.", "Orbital moments are means over a site's atoms, projected on orthogonalised (Löwdin) atomic orbitals, in second variation, and positive where parallel to the atom's spin.", "The dipolar part is summed over the spin density of the run without spin–orbit coupling. It leaves out each atom's field on itself, taking an atom to be all the points that lie nearest to it. With touching spheres as the atoms, it would be +0.042 meV per magnetic atom, in place of +0.041.", "In its projected form, r²SCAN sees the spin density only along the direction that is being tested, so a tilt of the spins away from that direction has no exchange field. Symmetry lets the spins cant when they lie along some of these directions. The projected form leaves out the energy of that canting, which can exceed the whole anisotropy, and reverse its sign.", "The finest k-mesh has 1,400 points. The directions' energies are summed on it by tetrahedra, which have no smearing but converge more slowly with the k-mesh. The density, the spin and orbital moments and the elements' shares have a Gaussian smearing of 0.1 eV. The PAW data and the cutoff, of 561 eV, are the defaults of the DFT code."]}, "run_times": {"this_property": ["r²SCAN single point (19 atoms, 175 k-points, spin-polarised): 41 s on 8 vCPUs (Intel Xeon).", "NumPy and SciPy, dipolar sum over the spin density: 10 s on 8 vCPUs (Intel Xeon).", "r²SCAN single point with force-theorem magnetic anisotropy, continued from the converged state (19 atoms, 175 k-points, 1,400-point k-mesh for the non-self-consistent bands, spin-polarised): 8.0 min on 8 vCPUs (Intel Xeon).", "Together these used 71 vCPU-minutes."]}}